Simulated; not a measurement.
{"formula": "La2RhZn5", "space_group": "Cmcm", "property": "Bader charges", "method": {"name": "r²SCAN, with Bader's analysis of the density", "program": "our DFT code", "known_error": "In our tests on over 100 crystals, our DFT code's and VASP's mean charges of an element differed by 0.01 e in the median, and by about 0.3 e at most, in perchlorates, where our DFT code's match a calculation with all the electrons."}, "notes": ["Sites are numbered by element in the order of the structure's list, and are given only where an element's atoms differ by 0.05 e or more.", "A Bader charge is not an oxidation state: in a salt it's usually smaller, and in an alloy it also counts how the atoms share the space.", "Our own script averages the atoms' charges, and gives any maximum of the density on a bond between two like atoms of a non-metal or metalloid to those atoms.", "Electrons between the atoms, as in an electride, count as an atom's unless the density has a maximum there."], "structure": {"cell": {"a": 4.326, "b": 16.317, "c": 9.08}, "sites": [["La", "4a", 0, 0, 0], ["La", "4c", 0, 0.1885, 0.25], ["Rh", "4c", 0, 0.5587, 0.25], ["Zn", "4c", 0, 0.4025, 0.25], ["Zn", "8f", 0, 0.1891, 0.6123], ["Zn", "8f", 0, 0.3478, 0.5137]], "relaxed_in": "r²SCAN", "starting_structure": "a calculated one from the Alexandria database"}, "values": {"mean_charges_e": {"La": 1.44, "Rh": -1.29, "Zn": -0.32}, "charges_of_unlike_sites_e": {"La1": 1.5, "La2": 1.37, "Zn1": -0.13, "Zn2": -0.39, "Zn3": -0.34}, "mean_basin_volumes_Å3": {"La": 22.4, "Rh": 26.2, "Zn": 17.8}}, "ground_state": {"method": "r²SCAN", "program": "our DFT code", "energy_above_hull_meV_per_atom": 67, "magnetic_order": "none"}, "run_times": {"this_property": ["Our DFT code, r²SCAN single point with Bader charges (16 atoms, 270 k-points): 25 s on 16 vCPUs (AMD EPYC)."]}}